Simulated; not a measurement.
{"formula": "C13H13NO4", "space_group": "P-1", "property": "effective masses", "method": {"name": "r²SCAN+rVV10 without spin–orbit coupling or phonons, as the bare bands' conductivity masses, averaged over each edge's carriers at 300 K", "program": "The DFT code and BoltzTraP2 26.3.1"}, "notes": ["A carrier's mass is the harmonic mean over directions.", "The distance to the next band is the least at one k-point, among the states within 0.1 eV of the edge.", "A density-of-states mass gives the effective density of states at 300 K, and can lie under the conductivity mass where a band isn't parabolic.", "Values are capped at 50 mₑ. A heavier mass is only rough, and the interpolation's noise can make it far too light.", "Coordinates of k are in the reciprocal axes of the conventional cell.", "The remaining notes are on the crystal's structure and ground state.", "In a crystal of molecules, the gap in r²SCAN+rVV10 was typically 35 to 45% narrower than by G₀W₀ in our tests."], "values": {"electron_mass_mₑ": 9.7, "electron_masses_by_direction_mₑ": {"at 3° from a": 4.0, "at 12° from [01−1]": 21, "at 19° from [011]": "over 50"}, "electron_density_of_states_mass_mₑ": 8.4, "effective_density_of_conduction_states_at_300_K_per_cm3": 6.1e+20, "conduction_bottom_at": "zone-boundary point k = (0, 0.5, 0)", "distance_to_the_next_conduction_band_eV": 0.0, "hole_mass_mₑ": "over 50", "hole_masses_by_direction_mₑ": {"at 10° from [101]": 28, "at 31° from the normal to the bc plane": "over 50", "at 15° from the normal to the ac plane": "over 50"}, "hole_density_of_states_mass_mₑ": 21, "effective_density_of_valence_states_at_300_K_per_cm3": 2.4e+21, "valence_top_at": "zone-boundary point k = (0, 0.5, 0)", "distance_to_the_next_valence_band_eV": 0.0}, "structure": {"cell": {"a": 6.839, "b": 7.067, "c": 11.562, "alpha": 85.63, "beta": 78.61, "gamma": 83.3}, "sites": [["C", "2i", 0.0423, 0.3376, 0.1759], ["C", "2i", 0.0787, 0.84, 0.3522], ["C", "2i", 0.0755, 0.3243, 0.2905], ["C", "2i", 0.2095, 0.7601, 0.1567], ["C", "2i", 0.1915, 0.2667, 0.0839], ["C", "2i", 0.251, 0.7567, 0.3883], ["C", "2i", 0.2578, 0.2385, 0.3163], ["C", "2i", 0.3834, 0.674, 0.1886], ["C", "2i", 0.3744, 0.1857, 0.1085], ["C", "2i", 0.4081, 0.6722, 0.306], ["C", "2i", 0.3973, 0.9275, 0.7497], ["C", "2i", 0.4098, 0.1685, 0.2242], ["C", "2i", 0.4021, 0.4174, 0.6598], ["H", "2i", 0.039, 0.6215, 0.6375], ["H", "2i", 0.0506, 0.0936, 0.5896], ["H", "2i", 0.0989, 0.5982, 0.8452], ["H", "2i", 0.0699, 0.0891, 0.7875], ["H", "2i", 0.1799, 0.7673, 0.0678], ["H", "2i", 0.2259, 0.1755, 0.9267], ["H", "2i", 0.2648, 0.7626, 0.4797], ["H", "2i", 0.2737, 0.371, 0.7231], ["H", "2i", 0.3894, 0.3817, 0.5718], ["H", "2i", 0.4195, 0.1506, 0.4262], ["H", "2i", 0.3935, 0.5728, 0.6623], ["H", "2i", 0.5011, 0.6084, 0.1224], ["H", "2i", 0.4924, 0.1311, 0.0385], ["O", "2i", 0.1504, 0.2812, 0.9728], ["O", "2i", 0.2819, 0.2215, 0.4295], ["O", "2i", 0.2662, 0.9948, 0.8348], ["O", "2i", 0.3707, 0.9389, 0.6441], ["N", "2i", 0.0626, 0.8407, 0.2386]], "relaxed_in": "r²SCAN+rVV10", "starting_structure": "a measured one from the Crystallography Open Database"}, "ground_state": {"method": "r²SCAN+rVV10", "program": "dft", "energy_above_hull_meV_per_atom": 172, "magnetic_order": "none"}, "notes_on_the_results": {"notes": ["Electrons, whose edge lies at the zone-boundary point k = (0, 0.5, 0): 4.01 mₑ at 3° from a, 20.8 at 12° from [01−1] and 78 at 19° from [011], with a harmonic mean of 9.66. Their density-of-states mass, with all bands and valleys, is 8.36 mₑ. At the edge's own wavevector, the next band lies 0.07 eV higher. Among the states within 0.1 eV of the edge, that vertical distance falls to zero.", "Holes, whose edge lies at the zone-boundary point k = (0, 0.5, 0): 27.8 mₑ at 10° from [101], 180 at 31° from the normal to the bc plane and 330 at 15° from the normal to the ac plane, with a harmonic mean of 67. Their density-of-states mass, with all bands and valleys, is 20.8 mₑ. At the edge's own wavevector, the next band lies 0.05 eV lower. Among the states within 0.1 eV of the edge, that vertical distance falls to zero.", "The remaining notes are on the crystal's structure and ground state.", "Its volume ends 8% smaller than in the measured structure from which it began. The calculation leaves out thermal and zero-point expansion."], "on_the_method": {"known_error": "We have no test on crystals of molecules or on bands as narrow as its electrons' and holes', whose masses depend strongly on the functional, and whose real carriers often hop as small polarons."}}, "run_times": {"this_property": ["r²SCAN+rVV10 single point with band energies, 5 runs (62 atoms, 24 k-points): from 6 s (bands at 1 k-point) to 82 s (bands at 320 k-points) on 16 vCPUs, summing to 3.6 min.", "BoltzTraP2, band interpolation and Boltzmann transport (62 atoms, 4 bands, 195 irreducible k-points): 3 s on 4 vCPUs (AMD EPYC).", "Together these used 58 vCPU-minutes."]}}